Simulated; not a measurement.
{"formula": "Nb8Pt", "space_group": "I4/mmm", "property": "optical response and colour of a metal", "method": {"name": "r²SCAN", "program": "dft", "known_error": "In our tests on 21 metals, its reflectance near 633 nm missed the measured one by 4 percentage points in the median, but by 19 to 28 in copper, TiN and AuAl₂, and in an earlier test by 38 in VN."}, "notes": ["The spectrum is that of independent particles, without local fields or spin–orbit coupling. The free electrons' damping isn't calculated, but taken as 0.1 eV. The transitions between bands are smeared by 0.1 eV, and their lifetimes, which would smooth peaks and dips, are left out.", "A reflectance is a flat surface's at normal incidence, and the colour is that of its mirror reflection in daylight. They and ε are means over polarisations. The film is free-standing and has that mean ε, and the sunlight is AM1.5G. The sphere is far smaller than the wavelength, and a value for a range is a mean over photon energy.", "The lowest plasmon is taken as the first energy at which ε₁ rises through zero with an ε₂ under 2, or under 5 if that zero is sharp. The strongest peak of energy loss can lie far higher. Over 8 eV ε₁ often grazes zero, so the plasmon can be many eV wide, and another zero could have counted. Its energy hasn't been tested against measurement."], "values": {"unscreened_plasma_energy_of_free_electrons_eV": 5.21, "least_unscreened_plasma_energy_over_polarisations_eV": 4.83, "polarisation_of_plasmon_and_onset": "along c", "lowest_plasmon_eV": 11.16, "interband_onset_eV": null, "reflectance_percent": {"450 nm": 57, "550 nm": 63, "633 nm": 67, "650 nm": 67}, "permittivity_at_633_nm": {"ε1": -11, "ε2": 27}, "interband_ε2": {"0.5 eV": 121, "0.75 eV": 84, "1 eV": 59, "1.25 eV": 51, "1.5 eV": 39, "2 eV": 26, "3 eV": 17, "5 eV": 16}, "plasmonic_quality_−ε1/ε2_at_633_nm": 0.42, "colour_CIELAB": {"L*": 84, "a*": 1, "b*": 6, "C*": 6}, "sunlight_absorbed_by_an_opaque_piece_percent": 31, "daylight_through_a_10_nm_film_percent": 18, "width_of_hyperbolic_range_eV": 0.0, "absorption_of_a_small_sphere_in_water_um2_per_um3": {"400 to 700 nm": 12, "700 to 1350 nm": 2.9}, "mean_interband_ε2_from_800_to_2500_nm": 66}, "structure": {"cell": {"a": 9.718, "c": 3.363}, "sites": [["Nb", "8h", 0.3339, 0.3339, 0], ["Nb", "8i", 0.3304, 0, 0], ["Pt", "2a", 0, 0, 0]], "relaxed_in": "r²SCAN", "starting_structure": "a guess, made by putting other elements into a known structure and scaling its cell"}, "ground_state": {"method": "r²SCAN", "program": "dft", "energy_above_hull_meV_per_atom": 16, "magnetic_order": "none"}, "notes_on_the_results": {"notes": ["The free electrons' plasma energy is 5.21 eV (4.8 across c and 5.9 along c). The plasmon is given for light polarised along c, where the crystal conducts best. That polarisation's ε₁ first rises through zero at 3.95 eV, but with an ε₂ of 14 that is too damped to count as a plasmon. The lowest zero that is sharp, or has little loss, is the plasmon at 11.16 eV.", "Up to 8 eV, the mean ε₂ of the transitions between bands has a local peak of 19 at 4.5 eV. For light polarised along c, the ε₂ of the transitions between bands is already over 1 at 0.3 eV, the lowest energy that is looked at, so no onset is given. A clear window, in which it stays under 1 just above the plasmon, is looked for only where the plasmon lies under 5 eV.", "At 633 nm, depending on the polarisation, it reflects 66% across c and 69% along c, a contrast of 3 points.", "The absorption of a small sphere of it in water has no strong, clear peak between 0.5 and 5 eV, but rises to 31 μm² per μm³ by 5 eV. The sphere's plasmon needs ε₁ near −3.5 and a small ε₂."]}, "run_times": {"this_property": ["r²SCAN single point with independent-particle optics (9 atoms, 375 k-points, 157 bands, k·p interpolation between the k-points): 2.0 min on 4 vCPUs (AMD EPYC)."]}}